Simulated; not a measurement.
{"formula": "Na2Ce2US6", "space_group": "C2/m", "property": "electric field gradients and quadrupole couplings", "method": {"name": "r²SCAN+rVV10", "program": "dft", "known_error": "In our tests on 74 crystals, none a known magnet or with a U, 83 quadrupole couplings lay typically 10% from the measured ones, but small ones can be far off, and in four salts with nearly degenerate d orbitals Fe's Mössbauer splittings were mostly 1.6 to 3 times too large."}, "notes": ["The gradients are for atoms at rest. Vzz is the tensor's principal value of largest size. A coupling is the size of eQVzz/h, for the isotope's tabulated quadrupole moment Q (Stone, IAEA, INDC(NDS)-0833, 2021). A site's number counts its element's sites in the structure's order.", "Spin–orbit coupling is left out, which can move the gradients at and beside Ce and U. In our tests it moved some heavy elements' by next to nothing, and Bi's in Bi₂Se₃ by over half.", "The remaining notes are on the crystal's structure and ground state.", "r²SCAN leaves the 4f electron of trivalent Ce at the Fermi level, which can make an insulator a metal. A partly filled 4f shell has several states in r²SCAN, and a calculation can end in one that is up to 0.1 eV per atom above the lowest.", "A partly filled 5f shell has several states in r²SCAN, and a calculation can end in one that is up to 0.1 eV per atom above the lowest, with another gap and another ranking of the magnetic orders.", "The ground state's moments on uranium are the spins alone, without the orbital moments that spin–orbit coupling brings. The real moments on uranium, and their order, may be quite different, or they may vanish.", "r²SCAN puts the filled 5f levels of uranium too high and the empty ones too low, so the real gap may be much wider than r²SCAN's.", "r²SCAN+rVV10 can choose the wrong magnetic order, or give one to a crystal that really has none."], "caution": "Some of these results are doubtful; see the notes after them.", "values": {"sites": {"Na": {"Vzz_1e21_V_per_m2": -0.194, "asymmetry": 0.34, "Vzz_axis": "towards a neighbouring S", "isotope": "23Na", "quadrupole_coupling_size_MHz": 0.488, "highest_NQR_line_MHz": 0.249}, "Ce": {"Vzz_1e21_V_per_m2": null}, "U": {"Vzz_1e21_V_per_m2": null}, "S1": {"Vzz_1e21_V_per_m2": -1.13, "asymmetry": 0.1, "isotope": "33S", "quadrupole_coupling_size_MHz": 1.9, "highest_NQR_line_MHz": 0.953}, "S2": {"Vzz_1e21_V_per_m2": -1.34, "asymmetry": 0.48, "isotope": "33S", "quadrupole_coupling_size_MHz": 2.25, "highest_NQR_line_MHz": 1.17}}}, "structure": {"cell": {"a": 7.195, "b": 12.361, "c": 6.879, "beta": 110.19}, "sites": [["Na", "4g", 0, 0.1695, 0], ["Ce", "4h", 0, 0.335, 0.5], ["U", "2c", 0, 0, 0.5], ["S", "4i", 0.2368, 0, 0.2706], ["S", "8j", 0.2337, 0.1637, 0.7287]], "relaxed_in": "r²SCAN+rVV10", "starting_structure": "a calculated one from the Alexandria database"}, "ground_state": {"method": "r²SCAN+rVV10", "program": "dft", "energy_above_hull_meV_per_atom": null, "magnetic_order": "ferromagnetic", "kind_of_order_is_decided_in_this_method": false}, "notes_on_the_results": {"notes": ["In 10²¹ V/m², Vzz comes out as +6.97 (asymmetry 0.16) at Ce and +10.1 (asymmetry 0.93) at U. That isn't given as a value, since the f shell may be partly filled, and this calculation can't be relied on for which of its orbitals are filled.", "The gradients are those of the magnetic state, whose order, uneven filling of the orbitals or slight distortion can give a site a gradient or an asymmetry that the structure's symmetry forbids. Where it makes a site's atoms differ, the largest is given. Vzz runs from −1.34 to −1.21 at S2. An NQR line leaves out the hyperfine field of that order, which would split it.", "Where the asymmetry is near 1, Vzz's sign and axis say little.", "The remaining notes are on the crystal's structure and ground state.", "The magnetic order is undecided, since the lowest states are too close to rank with confidence.", "An order of the f orbitals strains the crystal by up to 0.2%, which is averaged out in the structure that is given.", "The f electrons can settle in several states here, and a plain start needn't reach the lowest. So after a first relaxation and search of the magnetic orders, the DFT code searched for it, on coarse settings and with no symmetry imposed. The r²SCAN+rVV10 structure and order were then found again, starting from that search's orbitals, which have less symmetry than the structure that is given, as the final ones may. A lower state may still exist, as in a larger cell. The crystal isn't compared with competing phases, since their orbitals weren't searched in that way. The ground state wasn't run with spin–orbit coupling."]}, "run_times": {"this_property": ["r²SCAN+rVV10 single point with electric field gradients (11 atoms, 192 k-points, spin-polarised): 10 min on 4 vCPUs (Intel Xeon)."]}}